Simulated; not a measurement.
{"formula": "Rb3PaPo4", "space_group": "Cmmm", "property": "orbital make-up of the electronic states", "method": {"name": "r²SCAN+rVV10, with Löwdin's projections of the states", "program": "our DFT code", "known_error": "In our tests on 61 crystals, our DFT code and VASP agreed within 0.05 eV on a centre and 1 point on a share nine times in ten, but another choice of orbitals often changes a share by 10 to 60% of itself, and typically moves a centre by 0.1 eV, or by 0.3 for an early metal's d and 0.7 for a metal's p."}, "notes": ["Our DFT code projects the states on free atoms' orbitals, made orthogonal by Löwdin's method, and our own script averages over energy, so counts and shares are approximate.", "A shell's centre is the mean energy of the middle 80% of its filled states, over all its element's atoms, and its marks are the means around their 10% and 90% points. Its count includes its share of the bonds, so a formally empty shell has one too.", "Energies are from the valence-band top, and states are counted down to −12 eV, or −17 for Rb 4p, Pa 6d and Po 6p. A shell may have gaps between its marks, so its centre is a mean and needn't be a level. Weight in a distant band can pull a mark far out, and the centre too.", "In reality the 5f states of Pa are much changed by spin–orbit coupling and by correlation, which are left out, so their figures are only a rough guide.", "The shares of the highest filled and the lowest empty state are means over any states that are degenerate with them. Those within 0.3 eV can differ, since a flatter band nearby can outweigh that state.", "The rest of the states lies in shells that aren't named, such as most elements' outer s, or in no orbital, as between the atoms. Most metals' empty p shells aren't projected on, so their neighbours' counts and shares take in part of that weight.", "The d shell of Pa is wide enough to take in part of the neighbours' states, so its weight in the filled states can be too high.", "These states are calculated without spin–orbit coupling, which would split Po 6p and Rb 4p, and could mix or swap the make-up of the band edges.", "The remaining notes are on the crystal's structure and ground state.", "Nearly all the compounds of Po from which the hull is built are copies of like elements' compounds, so a missing competing phase is likelier than usual.", "Few compounds of Pa have been made, so a missing competing phase is likelier than usual.", "The ground state's two gaps alone don't show whether spin–orbit coupling has inverted the bands.", "Without spin–orbit coupling, the gap in r²SCAN+rVV10 of a compound of Pb, Bi or Po can be far wider than the real one, as it is in PbTe and Bi₂Te₃.", "With spin–orbit coupling a gap in r²SCAN+rVV10 is usually too narrow, unless the bands are inverted, so it needn't be nearer the real one than the gap without."], "values": {"filled_shells": {"Rb 4p": {"electrons_per_atom": 6.0, "centre_eV": -11.25, "lower_mark_eV": -12.1, "upper_mark_eV": -10.7}, "Pa 6d": {"electrons_per_atom": 2.7, "centre_eV": -2.67, "lower_mark_eV": -10.1, "upper_mark_eV": -1.2}, "Pa 5f": {"electrons_per_atom": 1.7, "centre_eV": -0.91, "lower_mark_eV": -1.6, "upper_mark_eV": -0.4}, "Po 6p": {"electrons_per_atom": 4.6, "centre_eV": -1.44, "lower_mark_eV": -2.6, "upper_mark_eV": -0.4}}, "shares_within_0.3_eV_of_the_valence_band_top_percent": {"Po 6p": 89, "Pa 5f": 7, "Pa 6d": 1, "the rest": 3}, "shares_within_0.3_eV_of_the_conduction_band_bottom_percent": {"Pa 5f": 95, "Po 6p": 2, "Pa 6d": 2, "the rest": 1}, "shares_of_the_highest_filled_state_percent": {"Po 6p": 97, "the rest": 3}, "shares_of_the_lowest_empty_state_percent": {"Pa 5f": 98, "Po 6p": 1, "the rest": 1}}, "structure": {"cell": {"a": 10.49, "b": 14.225, "c": 4.774}, "sites": [["Rb", "2a", 0, 0, 0], ["Rb", "4f", 0.25, 0.25, 0.5], ["Pa", "2b", 0.5, 0, 0], ["Po", "4h", 0.2993, 0, 0.5], ["Po", "4i", 0, 0.2885, 0]], "relaxed_in": "r²SCAN+rVV10", "starting_structure": "a guess, made by putting other elements into another crystal's structure, with its cell estimated from like compounds, by learned potentials and a fit to DFT's volumes"}, "ground_state": {"method": "r²SCAN+rVV10", "program": "our DFT code", "energy_above_hull_meV_per_atom": 33, "magnetic_order": "none"}, "notes_on_the_results": {"notes": ["The highest energy at which Rb 4p holds most of the states is −10.41 eV, and the next band begins 7.10 eV above that."]}, "run_times": {"this_property": ["Our DFT code, r²SCAN+rVV10 single point with density of states (8 atoms, 96 k-points, 588-point k-mesh for the density of states): 17 s on 16 vCPUs (AMD EPYC)."]}}